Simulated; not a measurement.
{"formula": "Mn4Ni4Pt5", "space_group": "I4/m", "property": "altermagnetism and spin splitting", "method": {"name": "r²SCAN", "program": "dft", "known_error": "Its classing of a given order agreed with a second analysis for all 137 antiferromagnets in our tests, so it is as sure as the calculated order and structure."}, "notes": ["The values leave out spin–orbit coupling.", "The remaining notes are on the crystal's structure and ground state.", "r²SCAN can give a metal moments that are too large, or that the real one lacks, and can choose the wrong order."], "values": {"is_altermagnet": false, "largest_spin_moment_within_a_sphere_μB": 3.88, "best_other_order_less_best_altermagnet_meV_per_magnetic_atom": -39}, "structure": {"cell": {"a": 9.708, "c": 3.75}, "sites": [["Mn", "8h", 0.1472, 0.2351, 0], ["Ni", "8h", 0.0688, 0.6022, 0], ["Pt", "2a", 0, 0, 0], ["Pt", "8h", 0.2941, 0.4571, 0]], "relaxed_in": "r²SCAN", "starting_structure": "a calculated one from the Alexandria database"}, "ground_state": {"method": "r²SCAN", "program": "dft", "energy_above_hull_meV_per_atom": 107, "magnetic_order": "antiferromagnetic"}, "notes_on_the_results": {"notes": ["In the calculated order, spins are parallel out to 2.71 Å, and opposed in all of the Mn–Mn pairs at 2.75 Å and in all of the Mn–Ni pairs at 2.92 Å. The real crystal's pattern can be another.", "It isn't an altermagnet, since a translation takes one spin's atoms to the other's, which makes the two spins' bands the same at every k-point. Of the orders that were searched, the best altermagnet lies 39 meV per Mn or Ni atom higher. That compares the best order of each sort on the structure and k-points of the search's rougher runs, and so leaves out what each gains by relaxing."]}}